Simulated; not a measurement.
{"formula": "SrLa2Rh9", "space_group": "R-3m", "property": "plasma frequency and Fermi velocity", "method": {"name": "r²SCAN", "program": "The DFT code and BoltzTraP2 26.3.1", "known_error": "In our tests on 28 metals, its plasma frequencies missed the measured ones by 13% in the median and were mostly too high, most of all in the magnets Fe and FeSn, at 1.7 and 2.6 times the measured."}, "notes": ["BoltzTraP2 interpolated the bands from 663 irreducible k-points. The sums over the Fermi surface are at 300 K, without spin–orbit coupling. The plasma frequency is Drude's, unscreened. All electrons are taken to have one mean free path λ, which isn't calculated. Correlations that make electrons heavier are left out."], "values": {"plasma_frequency_eV": 3.51, "rms_fermi_velocity_1e5_m_per_s": 2.95, "resistivity_times_mean_free_path_1e-16_ohm_m2": 13.0, "lowest_plasma_frequency_eV": 2.83, "highest_plasma_frequency_eV": 3.8, "resistivity_times_mean_free_path_along_best_axis_1e-16_ohm_m2": 11.7, "resistivity_times_mean_free_path_along_worst_axis_1e-16_ohm_m2": 16.4}, "structure": {"cell": {"a": 5.34, "c": 26.401}, "sites": [["Sr", "3a", 0, 0, 0], ["La", "6c", 0, 0, 0.1373], ["Rh", "3b", 0, 0, 0.5], ["Rh", "6c", 0, 0, 0.3319], ["Rh", "18h", 0.1652, 0.8348, 0.4141]], "relaxed_in": "r²SCAN", "starting_structure": "a calculated one from the Alexandria database"}, "ground_state": {"method": "r²SCAN", "program": "dft", "energy_above_hull_meV_per_atom": 11, "magnetic_order": "none"}, "notes_on_the_results": {"notes": ["The plasma frequency is 3.80 eV in the ab plane and 2.83 along c, with a root mean square of 3.51. On their own k-mesh, these sums have 0.98 states per eV and atom at the Fermi level.", "The resistivity times λ is 11.7 × 10⁻¹⁶ Ω m² in the ab plane and 16.4 along c, with a harmonic mean of 13.0."]}, "run_times": {"this_property": ["r²SCAN single point with band energies (12 atoms, 242 k-points, bands at 48 k-points): 25 s on 4 vCPUs (AMD EPYC).", "r²SCAN single point with band energies, 6 runs (12 atoms, 242 k-points): from 13 s (bands at 98 k-points) to 52 s (bands at 663 k-points) on 16 vCPUs, summing to 2.7 min.", "BoltzTraP2, band interpolation and Boltzmann transport, 4 runs (12 atoms, 10 bands): from 4 s (98 irreducible k-points) to 6 s (663 irreducible k-points) on 4 vCPUs (AMD EPYC), summing to 21 s.", "Together these used 47 vCPU-minutes."]}}